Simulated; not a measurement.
{"formula": "ScCoRh2B", "space_group": "P4/mmm", "property": "optical response and colour of a metal", "method": {"name": "r²SCAN", "program": "dft", "known_error": "In our tests on 21 metals, its reflectance near 633 nm missed the measured one by 4 percentage points in the median, but by 19 to 28 in copper, TiN and AuAl₂, and in an earlier test by 38 in VN."}, "notes": ["The spectrum is that of independent particles, without local fields or spin–orbit coupling. The free electrons' damping isn't calculated, but taken as 0.1 eV. The transitions between bands are smeared by 0.1 eV, and their lifetimes, which would smooth peaks and dips, are left out.", "A reflectance is a flat surface's at normal incidence, and the colour is that of its mirror reflection in daylight. They and ε are means over polarisations. The film is free-standing and has that mean ε, and the sunlight is AM1.5G. The sphere is far smaller than the wavelength, and a value for a range is a mean over photon energy.", "These are the figures of the magnetic order that is given, and can change much with that order. The plasma energy and colour can be far off if the moments are false.", "The lowest plasmon is taken as the first energy at which ε₁ rises through zero with an ε₂ under 2, or under 5 if that zero is sharp. The strongest peak of energy loss can lie far higher. Over 8 eV ε₁ often grazes zero, so the plasmon can be many eV wide, and another zero could have counted. Its energy hasn't been tested against measurement.", "The remaining notes are on the crystal's structure and ground state.", "r²SCAN puts the magnetic metals Cr, Fe and Co too low in energy beside many of their compounds, so one that has been made can seem unstable, most of all where that element is among its competing phases.", "r²SCAN can give a metal moments that are too large, or that the real one lacks, and can choose the wrong order."], "structure": {"cell": {"a": 4.09, "c": 3.891}, "sites": [["Sc", "1a", 0, 0, 0], ["Co", "1c", 0.5, 0.5, 0], ["Rh", "2e", 0, 0.5, 0.5], ["B", "1d", 0.5, 0.5, 0.5]], "relaxed_in": "r²SCAN", "starting_structure": "a calculated one from the Alexandria database"}, "values": {"unscreened_plasma_energy_of_free_electrons_eV": 2.66, "least_unscreened_plasma_energy_over_polarisations_eV": 2.38, "polarisation_of_plasmon_and_onset": "along c", "lowest_plasmon_eV": 14.72, "interband_onset_eV": null, "reflectance_percent": {"450 nm": 56, "550 nm": 59, "633 nm": 54, "650 nm": 54}, "permittivity_at_633_nm": {"ε1": 13, "ε2": 27}, "interband_ε2": {"0.5 eV": 14, "0.75 eV": 17, "1 eV": 19, "1.25 eV": 24, "1.5 eV": 31, "2 eV": 27, "3 eV": 16, "5 eV": 9.4}, "colour_CIELAB": {"L*": 81, "a*": -4, "b*": 1, "C*": 5}, "sunlight_absorbed_by_an_opaque_piece_percent": 46, "daylight_through_a_10_nm_film_percent": 14, "width_of_hyperbolic_range_eV": 0.0, "absorption_of_a_small_sphere_in_water_um2_per_um3": {"400 to 700 nm": 11, "700 to 1350 nm": 2.9}, "mean_interband_ε2_from_800_to_2500_nm": 21}, "ground_state": {"method": "r²SCAN", "program": "dft", "energy_above_hull_meV_per_atom": 51, "magnetic_order": "ferromagnetic"}, "notes_on_the_results": {"notes": ["The free electrons' plasma energy is 2.66 eV (2.4 across c and 3.1 along c). The plasmon is given for light polarised along c, where the crystal conducts best. That polarisation's ε₁ first rises through zero at 0.49 eV, but with an ε₂ of 25 that is too damped to count as a plasmon. The lowest zero that is sharp, or has little loss, is the plasmon at 14.72 eV.", "Up to 8 eV, the mean ε₂ of the transitions between bands has local peaks of 31 at 1.5 eV, 33 at 2.3 eV and 6.7 at 7.4 eV. For light polarised along c, the ε₂ of the transitions between bands is already over 1 at 0.3 eV, the lowest energy that is looked at, so no onset is given. A clear window, in which it stays under 1 just above the plasmon, is looked for only where the plasmon lies under 5 eV.", "At 633 nm, depending on the polarisation, it reflects 53% across c and 56% along c, a contrast of 3 points.", "The absorption of a small sphere of it in water has no strong, clear peak between 0.5 and 5 eV, but rises to 57 μm² per μm³ by 5 eV. The sphere's plasmon needs ε₁ near −3.5 and a small ε₂.", "From 6.61 eV to 7.45 eV, ε₁ is negative for one polarisation and positive for another, and that is the widest of several such stretches. But to count as hyperbolic it has to be larger in size than ε₂ in both, and no such range is 0.05 eV wide. Within that stretch it comes nearest at 7.12 eV, where ε is −0.76 + 5.1i across c and 0.80 + 5.4i along c."]}, "run_times": {"this_property": ["r²SCAN single point with independent-particle optics (5 atoms, 1,792 k-points, 448-point k-mesh for the optics, 77 bands, k·p interpolation between the k-points, spin-polarised): 76 s on 4 vCPUs (AMD EPYC)."]}}